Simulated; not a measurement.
{"formula": "Zr3Al4C6", "space_group": "R-3m", "property": "lattice thermal conductivity", "of": {"temperature_K": 300}, "method": {"name": "the phonons' Boltzmann equation with three-phonon, four-phonon and isotope scattering but none by electrons, and wave-like tunnelling between branches, on forces from r²SCAN", "program": "The DFT code, phono3py 4.13 and FourPhonon 1.3, with our own scripts for the force constants", "known_error": "In our test on six metals, against the lattice's part in published calculations that have the electrons' scattering, three came within 15% and three were about 2 to 4 times too high, and four carbides and nitrides that we checked for their high values were 4 to 9 times too high."}, "notes": ["The crystal is taken as perfectly ordered, and any mixing of its elements on one kind of site, as in a solid solution, would usually lower the conductivity, and greatly if their masses differ widely.", "The conductivity is a mean over directions, for the perfect lattice as it is at 0 K, whether or not that survives to this temperature.", "The force constants were fitted to the forces in 88 randomly displaced supercells, without the long-range forces of Born charges, which need a gap.", "In r²SCAN the crystal has no gap, or one of under 0.1 eV. Heat that electrons carry, which is most of a good metal's, is left out, and so is their scattering of phonons. In our test, InAs, InSb and black phosphorus, whose calculated gaps are under 0.1 eV, came within 13% of their measured conductivities. Cu, TiC and θ-TaN came within 15% of the lattice's part in published calculations that have that scattering, but W was 4 times as high. Al was about 2 to 3.5 times as high as published even without it. TiN, HfN, TaC and NbC, which were checked for their high values, were 4 to 9 times as high as published lattice parts.", "The strongest bonds set the cubic forces' share, which says little of a loosely held atom.", "The carriers' medians are weighted by the heat that each mode carries, and that of the free path needn't be the product of the other two. These medians follow whichever modes still carry the heat, so more scattering can raise them.", "The carriers' speed along a direction is only its part that way, and the figures that name no direction are of the mean.", "Branches are counted from the lowest at each wavevector.", "The phonons' mesh has 675 wavevectors, and a listed mode's share of the heat is that of all its equivalent wavevectors together. The modes nearest Γ also stand for the longer waves that the mesh misses, so their shares, and those of the lowest frequencies, depend on the mesh.", "Tunnelling between branches is in the conductivity, and is left out of the shares of the heat and of the medians. Tunnelling isn't calculated again for any figure in grains, with one isotope or without four-phonon scattering.", "The grains' walls are taken to scatter every phonon.", "The heat capacity and the diffusivity too are the vibrations' alone.", "The supercells' electrons are smeared by 0.2 eV, which weakens any anomaly that comes from the Fermi surface.", "Wavevectors q are in the reciprocal axes of the conventional cell.", "The remaining notes are on the crystal's structure and ground state.", "A measured crystal that otherwise matches it is reported with a distortion to a lower symmetry, which the calculated one lacks."], "structure": {"cell": {"a": 3.34, "c": 49.188}, "sites": [["Zr", "3a", 0, 0, 0], ["Zr", "6c", 0, 0, 0.3885], ["Al", "6c", 0, 0, 0.148], ["Al", "6c", 0, 0, 0.2314], ["C", "6c", 0, 0, 0.0837], ["C", "6c", 0, 0, 0.192], ["C", "6c", 0, 0, 0.3055]], "relaxed_in": "r²SCAN", "starting_structure": "a measured one from the Crystallography Open Database"}, "values": {"conductivity_W_per_m_K": 23, "conductivity_by_axis_W_per_m_K": {"a": 30, "b": 30, "c": 9.8}, "isotopically_pure_conductivity_W_per_m_K": 25, "conductivity_in_100_nm_grains_W_per_m_K": 15, "lattice_thermal_diffusivity_mm2_per_s": 9.7, "isochoric_heat_capacity_MJ_per_m3_K": 2.4, "heat_carriers": {"median_free_path_nm": 39, "median_speed_km_per_s": 3.7, "median_lifetime_ps": 11, "percent_of_heat_capacity_that_carries_half_the_heat": 3.3}, "heat_carriers_along_the_best_direction": {"median_speed_km_per_s": 2.9, "median_lifetime_ps": 9.2, "percent_of_heat_capacity_that_carries_half_the_heat": 2.7}, "heat_carriers_along_the_worst_direction": {"median_speed_km_per_s": 2.9, "median_lifetime_ps": 19, "percent_of_heat_capacity_that_carries_half_the_heat": 0.21}, "frequency_below_which_heat_is_carried_cm-1": {"50%": 148, "90%": 323}, "percent_of_heat_by_frequency_cm-1": {"0 to 50": 8, "50 to 100": 22, "100 to 150": 21, "150 to 200": 18, "200 to 250": 14, "250 to 300": 5, "300 to 350": 4, "350 to 400": 3, "400 to 450": 3, "over 450": 3}, "percent_of_heat_by_branch": {"1": 12, "2": 17, "3": 12, "4": 7, "5": 7, "6": 6, "7 to 39": 38}, "modes_that_carry_the_most_heat": [{"branch": 3, "at": "q = (1/15, 0, 0)", "equivalent_wavevectors": 6, "frequency_cm-1": 67, "speed_km_per_s": 8.1, "lifetime_ps": 41, "percent_of_heat": 5.0}, {"branch": 2, "at": "q = (1/15, 0, 0)", "equivalent_wavevectors": 6, "frequency_cm-1": 42, "speed_km_per_s": 5.4, "lifetime_ps": 65, "percent_of_heat": 3.5}, {"branch": 1, "at": "q = (1/15, 0, 0)", "equivalent_wavevectors": 6, "frequency_cm-1": 41, "speed_km_per_s": 5.2, "lifetime_ps": 54, "percent_of_heat": 2.8}, {"branch": 1, "at": "q = (1/15, 0, 1)", "equivalent_wavevectors": 6, "frequency_cm-1": 55, "speed_km_per_s": 4.8, "lifetime_ps": 59, "percent_of_heat": 2.1}, {"branch": 3, "at": "q = (0, 0, 1)", "equivalent_wavevectors": 2, "frequency_cm-1": 61, "speed_km_per_s": 8.4, "lifetime_ps": 37, "percent_of_heat": 1.7}, {"branch": 2, "at": "q = (1/15, 0, 1)", "equivalent_wavevectors": 6, "frequency_cm-1": 56, "speed_km_per_s": 5.2, "lifetime_ps": 38, "percent_of_heat": 1.6}, {"branch": 2, "at": "q = (0, 1/15, 1)", "equivalent_wavevectors": 6, "frequency_cm-1": 57, "speed_km_per_s": 5.3, "lifetime_ps": 36, "percent_of_heat": 1.6}, {"branch": 2, "at": "q = (1/15, 1/15, 0)", "equivalent_wavevectors": 6, "frequency_cm-1": 72, "speed_km_per_s": 5.1, "lifetime_ps": 38, "percent_of_heat": 1.4}], "heat_capacity_weighted_anharmonic_linewidth_percent_of_frequency": 0.68, "cubic_forces_at_classical_thermal_displacements_percent_of_harmonic": 12, "four_phonon_percent_of_heat_carrying_phonons_scattering": 3, "tunnelling_percent_of_conductivity": 1}, "ground_state": {"method": "r²SCAN", "program": "dft", "energy_above_hull_meV_per_atom": 33, "magnetic_order": "none"}, "notes_on_the_results": {"notes": ["The conductivity would be 4% higher without four-phonon scattering, and 5% lower in the relaxation-time approximation.", "Our own correction for the longest sound waves, which phono3py's mesh samples poorly, gives 10% of the conductivity.", "A separate calculation of its harmonic spectrum, by frozen waves, found no imaginary mode at its own wavevectors.", "The remaining notes are on the crystal's structure and ground state.", "The crystal's relaxation began in space group R3m with 13 atoms in the primitive cell, and ended within 0.03 Å of the higher symmetry of space group R-3m."]}, "run_times": {"this_property": ["Drawing of randomly displaced supercells: 2 s on 4 vCPUs (AMD EPYC).", "r²SCAN single point, 92 runs: from 12 s (39 atoms, 48 k-points) to 2.1 min (65 atoms, 30 k-points) on 16 vCPUs, summing to 39 min.", "phono3py and FourPhonon, phonon Boltzmann transport with three-phonon scattering and randomly sampled four-phonon processes, after a fit of force constants to given forces (13 atoms, 675 three-phonon q-points): 5.8 min on 16 vCPUs (AMD EPYC).", "Together these used 12 vCPU-hours."]}}